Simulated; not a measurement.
{"title": "HBr splitting its H–Br bond, from starts over Ir and O, on bare IrO₂(110)", "sort": "an etchant's dissociation", "process": "chemical etching, by neutral molecules or atoms in a vacuum, with no ions, light or solvent", "equation": "the surface + HBr(g) → Br (on 1 Ir) + H (on 1 O)", "notation": "A star marks an atom that is bound to the rest of the solid, a dot a dangling bond, and (g) one molecule or atom in the gas.", "surface": "bare IrO₂(110).", "molecules": ["HBr, hydrogen bromide"], "series": [{"series": "A molecule parts over two of the surface's atoms (the proton's relay: none; the surface: bare IrO₂(110); the atoms to which its halves are drawn: Ir and O)", "what_changes": "the etchant", "here": "HBr"}, {"series": "A molecule parts over two of the surface's atoms (the etchant: HBr; the proton's relay: none; the atoms to which its halves are drawn: a cation and O)", "what_changes": "the surface and its site", "here": "bare IrO₂(110); Ir and O"}], "method": {"slab": "The slab was cut from the bulk crystal, with 3 trilayers. The lowest is held at the bulk's places. For this record DFT relaxed all but the 36 held atoms of the slab's 108 (Ir₃₆O₇₂), in a periodic cell of 11.40 by 11.40 Å at 113° (1.20 nm²) that is 25 Å high.", "dft": "Plane-wave PAW DFT, with a cutoff of 570 eV (around which the plane waves fade out), a 3×3 mesh of k-points centred on Γ, Gaussian smearing of 0.2 eV and a dipole correction. Each gas is one molecule in a box, at the same cutoff. Structures were converged on r²SCAN+rVV10's own forces, to 0.03 eV/Å unless a doubt says otherwise, by our optimiser, in which a learned potential only chooses the next point. Each energy is then a single point with a search for lower electronic states, magnetic ones included. The values in rev-vdW-DF2 and RPBE are such single points on r²SCAN+rVV10's structures, and not those methods' own minima or saddles. RPBE has no dispersion term, so can put a state that dispersion binds, as it does a large adsorbed molecule, far too high.", "search": "Paths were searched with the potential PET-MAD (PET-MAD-S 1.6, learned from r²SCAN without spin), with D3(BJ) added. From 2 choices of reacting atoms it relaxed 80 poses with the bonds half made, tried to climb from 4 of them to saddles, and drove the bonds from 10 other starts, and found 10 paths, repeats included. One of the lowest paths was then tried in DFT. A lower path, or another reaction altogether, may exist. Any barrier between the gas and the path's start wasn't searched for in DFT. Beside those counts, a second search from 22 new starts, with another learned potential, offered DFT no further path.", "zero_point_terms": "They are harmonic, from the vibrations of 11 atoms at and around the reacting bonds, with all the others held."}, "known_errors": ["This sort of step hasn't been checked against measurements. Where 17 saddles from the same search were set against experiments, mostly for small molecules on silicon and metals, r²SCAN+rVV10's energy from the gas was off by 0.38 eV on average (70% of their mean size), and too low in 16. In a related check of 14 measured bonds of H, O, Cl and I atoms to metals, r²SCAN+rVV10 overbound by a mean 12% (28% in the four with a halogen), where RPBE erred by 5%.", "In a random 44 steps with a whole barrier, a harder search from another seed moved that by a mean 0.04 eV (3%), and lowered no highest saddle by over 0.05 eV, but in two it found only a barrier 0.3 or 0.5 eV (5 or 48%) higher. Of eight with a partial or stray path, it lowered one by 1.05 eV (75% of those barriers' mean). Of 11 with no barrier, it gave a saddle in one. ", "Energies are electronic ones, extrapolated to no smearing, with no zero-point, thermal or entropy terms and no spin–orbit coupling. They hold for this slab and coverage, and the slab's size wasn't varied for this case."], "doubts": ["Some of these results are doubtful; see the notes after them."], "reacting_bonds": {"mechanism_searched": "The molecule's Br is drawn towards Ir, but may end elsewhere. Its H is drawn towards O, but may end elsewhere.", "site_and_mechanism": "over two atoms that aren't bonded", "bonds_to_break": ["Br109–H110"], "pairs_that_the_search_drew_together": ["Ir79–Br109", "O107–H110"]}, "outcome": "No barrier was found along this path. DFT followed it downhill to the reacted state. It starts 0.26 eV below the reactants apart, with the gas's nearest atom 2.7 Å from one of the surface's.", "values": [{"quantity": "barrier from the path's start to its end", "definition": "No saddle was found, in r²SCAN+rVV10. The other methods didn't test that.", "eV": {"r²SCAN+rVV10": 0.0}}, {"quantity": "reaction energy", "definition": "The energy of the path's end less that of the reactants apart. It's negative where the step releases energy. The product is the minimum in which this path ends, and may not be the lowest.", "eV": {"r²SCAN+rVV10": -3.19, "rev-vdW-DF2": -2.83, "RPBE": -2.2}, "agreement": "The slab's 2 methods with dispersion agree on the sign, and span 0.36 eV, or 11% of r²SCAN+rVV10's value. RPBE, without dispersion, has the same sign as r²SCAN+rVV10.", "zero_point_term_to_add_eV": {"r²SCAN+rVV10": 0.2}}], "states": {"about": "All of these are r²SCAN+rVV10's, unless a key names another method. An atom's number is its place in the cell, and a bonded neighbour is any atom within about 1.3 times the sum of the covalent radii, which at a saddle can be a mere contact. Energies count from the surface before the step, with any arriving gas far away. Stiff vibrations are the harmonic ones above 1300 cm⁻¹, of the atoms around the reacting bonds alone. Where a molecule has no bound empty level, its LUMO is a state of its box. A d band's centre is taken from 10 eV below the Fermi level to 5 eV above. The dipole is the whole cell's, and is positive where its positive end is on top.", "in_order": [{"state": "the surface before the step", "is": "a minimum", "bonded_neighbours_Å": {"Ir79": "O67 1.92, O100 1.99, O101 1.99, O93 2.00, O91 2.00", "O107": "Ir88 1.96, Ir89 1.96"}, "bader_charges_e": {"Ir79": 1.64, "O107": -0.81}, "work_function_eV": 6.09, "d_band_centres_from_the_fermi_level_eV": {"Ir79": -2.06}, "dipole_e_Å": -0.02}, {"state": "the arriving gas", "is": "a molecule of HBr", "lengths_Å": {"Br109–H110": 1.42}, "stiff_vibrations_per_cm": [2637], "bonded_neighbours_Å": {"Br109": "H110 1.42", "H110": "Br109 1.42"}, "bader_charges_e": {"Br109": -0.13, "H110": 0.13}, "homo_lumo_gap_eV": {"r²SCAN+rVV10": 6.8}}, {"state": "the path's start", "is": "no minimum, but the point from which DFT's free relaxation began, as the potential's search placed it", "energy_eV": -0.26, "lengths_Å": {"Br109–H110": 1.42, "Ir79–Br109": 4.39, "O107–H110": 2.71}}, {"state": "the path's end", "is": "a minimum", "energy_eV": -3.19, "lengths_Å": {"Br109–H110": 2.39, "Ir79–Br109": 2.44, "O107–H110": 0.98}, "stiff_vibrations_per_cm": [3470], "bonded_neighbours_Å": {"Ir79": "O91 1.99, O93 1.99, O67 2.00, O101 2.00, O100 2.00, Br109 2.44", "O107": "H110 0.98, Ir88 2.06, Ir89 2.06", "Br109": "Ir79 2.44", "H110": "O107 0.98"}, "bader_charges_e": {"Ir79": 1.64, "O107": -1.06, "Br109": -0.36, "H110": 0.6, "sum over the atoms from the gas": 0.24}, "work_function_eV": 6.14, "dipole_e_Å": -0.06}]}, "structures": {"about": "Positions in Å of the reacting groups and the atoms that hold them, with the vacuum along +z. The minima and saddles are r²SCAN+rVV10's. The slab is periodic in its plane, so two bonded atoms may be printed a cell apart.", "the path's start": "O67 7.93 6.19 11.57; Ir79 7.76 5.93 13.47; Ir88 4.69 4.18 13.55; Ir89 7.32 2.42 13.55; O91 9.74 6.06 13.60; O93 7.12 7.82 13.60; O100 5.78 5.81 13.53; O101 8.40 4.05 13.53; O107 6.00 3.30 14.72; Br109 6.77 5.15 17.68; H110 6.31 3.84 17.36", "the path's end": "O67 7.87 6.10 11.56; Ir79 7.80 6.00 13.56; Ir88 4.69 4.27 13.54; Ir89 7.40 2.47 13.54; O91 9.79 6.13 13.56; O93 7.16 7.88 13.56; O100 5.80 5.87 13.49; O101 8.45 4.10 13.49; O107 6.02 3.33 14.82; Br109 7.73 5.88 15.99; H110 6.43 3.95 15.44"}, "notes_on_the_results": {"doubts": ["This thin slab shears by about 0.2 Å across its rows, which a thick one may not."]}, "run_times": ["search for the step's paths with the learned potential PET-MAD and D3(BJ) (110 atoms): 355 s on 16 vCPUs (Intel Xeon).", "starts for a second search with the learned potential PET-MAD and D3(BJ) (110 atoms): 141 s on 8 vCPUs (Intel Xeon).", "searches for saddles and their ends with a learned potential, and not DFT (110 atoms): 11 s on one shared H100.", "r²SCAN+rVV10 relaxation, with the learned potential PET-MAD choosing the steps (108 atoms): 142 s on 16 vCPUs (AMD EPYC).", "r²SCAN+rVV10 single point, with a search for lower electronic states, 3 runs (108 to 110 atoms): 1,789 to 3,971 s each on 16 vCPUs (Intel Xeon, Intel Xeon 6975P-C).", "r²SCAN+rVV10 relaxation of a molecule in the DFT code, with the learned potential PET-MAD choosing the steps (2 atoms): 16 s on 8 vCPUs (AMD EPYC).", "r²SCAN+rVV10 single point of a molecule in the DFT code, with a search for lower electronic states (2 atoms): 19 s on 8 vCPUs (AMD EPYC).", "r²SCAN+rVV10 search for saddles and their ends in the DFT code, with the learned potential PET-MAD choosing the steps (110 atoms): 1,951 s on 16 vCPUs (Intel Xeon).", "rev-vdW-DF2 single point of a molecule in the DFT code, with a search for lower electronic states (2 atoms): 18 s on 8 vCPUs (AMD EPYC).", "RPBE single point of a molecule in the DFT code, with a search for lower electronic states (2 atoms): 8 s on 8 vCPUs (AMD EPYC).", "rev-vdW-DF2 single point, with a search for lower electronic states, 2 runs (108 to 110 atoms): 383 to 610 s each on 16 vCPUs (AMD EPYC).", "RPBE single point, with a search for lower electronic states, 2 runs (108 to 110 atoms): 655 to 1,458 s each on 16 vCPUs (Intel Xeon).", "r²SCAN+rVV10 force constants by finite differences in the DFT code, 2 runs (108 to 110 atoms): 4,594 to 6,195 s each on 16 vCPUs (AMD EPYC, Intel Xeon).", "r²SCAN+rVV10 force constants by finite differences in the DFT code (2 atoms): 28 s on 8 vCPUs (AMD EPYC)."]}